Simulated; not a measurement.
{"material": "amorphous SiO₂/largely crystalline HfO₂ with an oxide layer of 50% Nb and 50% Zr", "family": "dipole layers between amorphous silica and largely crystalline hafnia", "design": {"dopant": "Nb", "codopant": "Zr", "share": 50}, "added_cations_1e14_per_cm2": {"Nb": 3.63, "Zr": 3.63}, "method": "Learned potentials made this structure. NEP89 quenched the two films, and PET-MAD relaxed them, and then, with every mass set to 25 u, melted the middle of the stack at 5000 K, held it at 3200 K for 4.5 ps, cooled it to 1400 K in 9 ps and then to 100 K, and relaxed it. r²SCAN at 500 eV (PAW, Γ point, dipole correction) then relaxed it for up to 12 steps, towards 0.12 eV/Å. Atoms tagged 0 stayed where the potentials put them, and those tagged 2 moved as one body. The undoped stacks' and crystalline oxides' values were calculated beforehand in the DFT code, with the same PAW files. A threshold shift is the vacuum step of a blank, which is the same stack with a layer of HfO₂, less this stack's.", "check_against_measurements": "This method missed its check: for six elements, differences between mean shifts were 0.32 V off, where 0.25 was allowed and predicting no change gives 0.44. That supports a large change's direction, and not its size. The other quantities are unchecked. No measured shift was compared for Nb. No measured shift was compared for Zr.", "limits": "There is no silicon channel, gate metal or fixed charge, and the layer was put at the interface by hand. The potentials have no explicit long-range electrostatics. PET-MAD's energies favour large dipoles more than r²SCAN's do, so it probably exaggerates differences between layers. The slab's free faces can set its gap. The melt's height is fixed by an assumed volume for each oxide, which the added thickness mostly repeats.", "note": "This is one small glass. Its step scatters from glass to glass by 0.6 to 1.2 V, depending on the layer, so only the mean of many is a prediction. A state's shares are as the DFT code divides it among the atoms, and another division would give other shares.", "zero_of_the_shifts": "The blank only adds HfO₂ to HfO₂, which should shift nothing, yet its vacuum step lies 0.26 ± 0.05 V from that of the stack with no layer, for an unknown cause. So the zero of these shifts is unsure by about that much, and those from the blank were mostly more negative than the measured ones. This layer's mean shift is negative from the blank and positive from the stack with no layer, so the calculation doesn't show which way it moves a threshold.", "threshold_shift_of_all_cells_V": {"mean": -0.132, "standard_error": 0.067, "cells": 126, "mean_from_the_stack_with_no_layer": 0.133}, "r2SCAN": {"vacuum_step_hafnia_less_silica_eV": -0.842, "slab_gap_eV": 3.036, "highest_filled_state_shares": {"O": 0.96, "Si": 0.0, "Hf": 0.04, "Zr": 0.0, "Nb": 0.0}, "lowest_empty_state_shares": {"O": 0.32, "Si": 0.03, "Hf": 0.0, "Zr": 0.01, "Nb": 0.64}, "threshold_shift_V": -1.015, "largest_force_left_eV_per_angstrom": 0.272, "dopants": {"Nb": {"effective_coordination_number": 4.78, "oxygen_bond_angstrom": 1.937, "share_of_its_oxygens_on_Si": 0.24, "share_of_its_oxygens_on_Hf": 0.67}, "Zr": {"effective_coordination_number": 5.08, "oxygen_bond_angstrom": 2.074, "share_of_its_oxygens_on_Si": 0.32, "share_of_its_oxygens_on_Hf": 0.58}}, "Si_O_Si_bridges": 43, "oxygens_on_one_Si": 10, "O_O_bonds": 0}, "structure_from_the_learned_potentials": {"cell_angstrom": [10.5, 10.5, 30.0], "elements": "O O Si O Si O O O O O Si Si O O O O O O O Si O O Si O O O O O Si O O O O Si O Si O Si O O Si O O O Si O O O Si O Si Si Si Si Si O O O O O O O O O Si Si Si Si O Si O Si Hf O O O Hf Hf O O O O O O Hf Hf O O O O O O O O O O O O O O O Hf Hf O O Hf Hf O O Hf Hf O O O Hf O O Hf Hf Hf O Hf O O O O O Hf O O Hf Hf O Hf O O O O Hf Hf O O Hf Hf O Zr O O Zr Zr Nb O O O Zr O Nb O O O O O O O O O Nb O O Nb", "tags": "00010011011110000011101100110101000001010110010010111111110011111000000011221221212122212111122122222211211112222122112211212112221121111212111211111111111111111111111111", "positions_angstrom": [[3.497, 2.172, 6.511], [4.709, 10.22, 8.838], [0.591, 2.062, 8.873], [7.545, 2.602, 9.672], [2.102, 1.363, 6.521], [1.678, 7.81, 5.413], [0.852, 2.382, 10.496], [1.646, 4.938, 11.591], [9.574, 1.588, 8.529], [8.651, 0.332, 10.633], [6.942, 4.061, 10.029], [8.531, 4.96, 12.673], [5.541, 3.801, 10.794], [1.025, 2.388, 5.856], [9.637, 4.157, 6.604], [4.038, 8.484, 6.065], [7.383, 0.137, 8.48], [5.687, 0.768, 6.671], [6.729, 7.574, 12.684], [1.272, 6.425, 11.115], [10.341, 6.131, 10.426], [10.448, 8.305, 9.146], [4.487, 2.745, 10.18], [7.885, 4.732, 11.171], [1.365, 6.654, 7.794], [8.922, 6.267, 8.224], [8.888, 9.105, 12.572], [3.145, 9.366, 10.698], [2.509, 8.99, 6.171], [0.885, 9.946, 16.508], [2.26, 10.498, 5.646], [3.097, 3.516, 10.007], [4.19, 7.248, 8.442], [8.236, 1.189, 9.348], [9.948, 6.637, 5.878], [6.011, 10.142, 7.812], [7.526, 5.428, 6.184], [4.242, 8.673, 9.686], [5.747, 3.474, 6.586], [4.691, 5.835, 12.899], [4.978, 2.168, 7.125], [2.68, 4.994, 18.693], [9.603, 3.784, 13.059], [4.911, 2.234, 8.768], [9.001, 5.64, 6.732], [8.224, 7.658, 10.439], [5.216, 6.1, 6.546], [1.629, 1.094, 8.069], [9.583, 2.356, 13.886], [0.963, 3.523, 8.233], [5.158, 7.288, 12.333], [9.422, 7.09, 9.506], [3.854, 1.711, 12.664], [1.957, 3.43, 11.133], [8.221, 7.72, 12.078], [5.084, 7.751, 10.767], [9.986, 1.406, 18.541], [2.702, 2.902, 12.524], [6.573, 4.87, 8.638], [2.074, 9.091, 7.724], [3.182, 7.895, 15.661], [4.367, 1.457, 11.162], [9.581, 1.152, 12.832], [0.606, 10.024, 11.453], [9.564, 10.399, 11.869], [6.244, 4.941, 7.032], [4.938, 7.596, 7.074], [1.471, 7.997, 8.719], [6.199, 8.6, 7.346], [1.042, 6.544, 6.194], [1.518, 5.007, 5.911], [0.704, 3.779, 6.63], [9.382, 8.708, 20.606], [3.181, 0.441, 13.36], [6.28, 6.548, 22.772], [9.78, 4.025, 22.582], [6.286, 3.565, 17.562], [8.029, 5.432, 23.064], [8.025, 9.312, 24.518], [8.03, 10.354, 20.684], [6.279, 4.023, 22.58], [5.814, 3.926, 15.564], [2.779, 6.547, 22.773], [7.791, 7.706, 20.795], [4.529, 5.433, 23.064], [1.028, 0.185, 23.05], [8.032, 6.873, 24.584], [3.104, 1.938, 19.834], [9.778, 1.304, 22.764], [9.757, 5.388, 19.167], [8.082, 4.564, 16.968], [4.437, 10.238, 20.934], [4.399, 5.117, 20.751], [4.526, 9.312, 24.522], [4.529, 6.872, 24.587], [2.131, 1.615, 17.398], [6.276, 9.276, 22.568], [4.527, 4.059, 24.533], [9.779, 6.55, 22.762], [4.527, 1.617, 24.578], [9.779, 9.279, 22.566], [6.28, 8.022, 24.154], [2.728, 3.889, 20.48], [9.17, 9.204, 18.662], [2.779, 9.273, 22.568], [7.414, 5.946, 15.652], [1.001, 6.281, 19.178], [4.467, 7.722, 20.898], [5.087, 2.386, 13.494], [1.028, 5.433, 23.063], [9.779, 8.02, 24.149], [1.03, 4.059, 24.535], [1.028, 1.616, 24.581], [0.667, 7.54, 17.512], [2.779, 8.022, 24.155], [2.778, 1.3, 22.762], [2.71, 10.062, 18.793], [2.307, 8.69, 17.21], [9.779, 2.766, 24.162], [6.278, 2.765, 24.16], [8.306, 10.412, 16.63], [9.605, 3.672, 18.283], [8.027, 4.059, 24.536], [3.125, 2.594, 15.241], [2.777, 4.023, 22.579], [0.844, 7.949, 20.351], [5.894, 7.378, 15.57], [4.527, 0.184, 23.048], [1.024, 6.872, 24.584], [6.278, 1.3, 22.766], [4.283, 0.937, 18.146], [7.992, 0.553, 18.49], [8.028, 1.617, 24.582], [2.842, 8.956, 20.549], [7.734, 2.63, 18.689], [5.821, 7.768, 18.855], [0.867, 3.058, 19.747], [1.027, 9.311, 24.52], [2.567, 3.713, 16.952], [8.028, 0.186, 23.049], [6.054, 1.541, 16.909], [6.012, 0.008, 18.899], [6.148, 9.033, 20.451], [2.778, 2.766, 24.158], [0.601, 3.98, 17.068], [6.372, 1.604, 14.969], [9.118, 6.486, 12.649], [8.745, 7.329, 15.813], [9.598, 8.883, 16.728], [1.909, 0.903, 15.272], [2.05, 9.272, 12.419], [1.471, 7.451, 12.375], [2.985, 7.504, 18.832], [4.243, 8.386, 13.214], [4.268, 4.321, 14.289], [1.378, 5.341, 20.948], [4.594, 6.44, 19.302], [0.384, 2.058, 14.796], [4.336, 2.971, 17.931], [3.848, 10.189, 16.423], [5.916, 10.222, 14.603], [7.494, 5.055, 13.907], [2.153, 7.222, 9.995], [8.185, 2.244, 14.686], [5.593, 5.32, 18.156], [1.104, 0.092, 20.794], [1.278, 1.266, 19.274], [1.319, 9.689, 14.04], [3.23, 5.11, 15.674], [4.774, 8.74, 15.079]]}, "structure_after_r2SCAN": {"cell_angstrom": [10.5, 10.5, 30.0], "elements": "O O Si O Si O O O O O Si Si O O O O O O O Si O O Si O O O O O Si O O O O Si O Si O Si O O Si O O O Si O O O Si O Si Si Si Si Si O O O O O O O O O Si Si Si Si O Si O Si Hf O O O Hf Hf O O O O O O Hf Hf O O O O O O O O O O O O O O O Hf Hf O O Hf Hf O O Hf Hf O O O Hf O O Hf Hf Hf O Hf O O O O O Hf O O Hf Hf O Hf O O O O Hf Hf O O Hf Hf O Zr O O Zr Zr Nb O O O Zr O Nb O O O O O O O O O Nb O O Nb", "tags": "00010011011110000011101100110101000001010110010010111111110011111000000011221221212122212111122122222211211112222122112211212112221121111212111211111111111111111111111111", "positions_angstrom": [[3.497, 2.172, 6.511], [4.709, 10.22, 8.838], [0.591, 2.062, 8.873], [7.53, 2.602, 9.641], [2.102, 1.363, 6.521], [1.678, 7.81, 5.413], [0.847, 2.374, 10.493], [1.575, 4.929, 11.57], [9.574, 1.588, 8.529], [8.596, 0.446, 10.715], [6.916, 4.052, 9.998], [8.376, 4.993, 12.581], [5.531, 3.802, 10.787], [1.025, 2.388, 5.856], [9.637, 4.157, 6.604], [4.038, 8.484, 6.065], [7.383, 0.137, 8.48], [5.687, 0.768, 6.671], [6.57, 7.58, 12.674], [1.209, 6.412, 11.085], [10.256, 6.139, 10.448], [10.448, 8.305, 9.146], [4.479, 2.749, 10.179], [7.846, 4.837, 11.042], [1.365, 6.654, 7.794], [8.922, 6.267, 8.224], [8.689, 9.156, 12.607], [2.979, 9.341, 10.548], [2.509, 8.99, 6.171], [0.169, 10.208, 16.173], [2.26, 10.498, 5.646], [3.085, 3.514, 9.977], [4.19, 7.248, 8.442], [8.236, 1.189, 9.348], [9.948, 6.637, 5.878], [6.011, 10.142, 7.812], [7.526, 5.428, 6.184], [4.19, 8.712, 9.633], [5.747, 3.474, 6.586], [4.461, 5.882, 12.763], [4.978, 2.168, 7.125], [2.013, 5.289, 18.438], [9.429, 3.8, 12.891], [4.911, 2.234, 8.768], [9.001, 5.64, 6.732], [8.181, 7.723, 10.434], [5.216, 6.1, 6.546], [1.629, 1.094, 8.069], [9.394, 2.487, 13.872], [0.963, 3.523, 8.233], [4.996, 7.321, 12.273], [9.381, 7.117, 9.511], [3.835, 1.76, 12.685], [1.938, 3.45, 11.094], [8.079, 7.754, 12.076], [5.042, 7.866, 10.74], [9.232, 1.658, 18.222], [2.726, 3.0, 12.486], [6.573, 4.87, 8.638], [2.074, 9.091, 7.724], [2.825, 7.89, 15.928], [4.39, 1.486, 11.193], [9.564, 1.098, 13.037], [0.472, 10.033, 11.552], [9.45, 10.436, 11.962], [6.244, 4.941, 7.032], [4.938, 7.596, 7.074], [1.471, 7.997, 8.719], [6.199, 8.6, 7.346], [1.042, 6.544, 6.194], [1.518, 5.007, 5.911], [0.704, 3.779, 6.63], [8.505, 8.99, 20.339], [2.938, 0.557, 13.215], [5.37, 6.839, 22.516], [8.87, 4.316, 22.327], [5.61, 3.933, 17.456], [7.12, 5.724, 22.809], [7.116, 9.603, 24.262], [7.19, 10.671, 20.417], [5.37, 4.315, 22.325], [5.21, 4.642, 15.552], [1.87, 6.839, 22.518], [6.887, 8.012, 20.482], [3.619, 5.725, 22.808], [0.118, 0.476, 22.794], [7.123, 7.164, 24.329], [2.301, 2.244, 19.613], [8.869, 1.596, 22.508], [8.912, 5.727, 18.986], [7.466, 4.771, 16.798], [3.538, 10.526, 20.631], [3.496, 5.428, 20.615], [3.617, 9.604, 24.266], [3.62, 7.164, 24.332], [1.443, 1.898, 17.2], [5.367, 9.567, 22.313], [3.618, 4.35, 24.278], [8.87, 6.842, 22.507], [3.618, 1.908, 24.323], [8.87, 9.57, 22.311], [5.37, 8.314, 23.899], [1.892, 4.183, 20.258], [8.334, 9.531, 18.396], [1.87, 9.565, 22.312], [6.924, 6.033, 15.338], [0.188, 6.552, 18.908], [3.622, 7.984, 20.684], [4.966, 2.384, 13.646], [0.118, 5.724, 22.807], [8.87, 8.312, 23.894], [0.12, 4.35, 24.279], [0.119, 1.908, 24.325], [-0.107, 7.856, 17.264], [1.87, 8.313, 23.899], [1.869, 1.591, 22.507], [1.833, 10.346, 18.582], [1.584, 8.963, 17.005], [8.87, 3.058, 23.906], [5.369, 3.057, 23.905], [7.551, 10.744, 16.359], [8.882, 3.978, 18.163], [7.118, 4.35, 24.281], [2.824, 2.691, 15.178], [1.868, 4.315, 22.323], [-0.067, 8.21, 20.095], [5.396, 7.445, 15.341], [3.618, 0.475, 22.793], [0.115, 7.163, 24.329], [5.369, 1.592, 22.51], [3.469, 1.264, 18.058], [7.167, 0.913, 18.319], [7.119, 1.908, 24.327], [1.948, 9.208, 20.319], [7.034, 2.966, 18.654], [4.788, 8.145, 18.544], [0.039, 3.316, 19.56], [0.118, 9.603, 24.265], [1.846, 3.955, 16.675], [7.119, 0.478, 22.793], [5.574, 1.926, 16.786], [5.218, 0.312, 18.671], [5.263, 9.305, 20.18], [1.869, 3.057, 23.903], [-0.075, 4.402, 17.012], [6.313, 1.392, 15.074], [8.956, 6.522, 12.67], [8.112, 7.587, 15.596], [8.906, 9.143, 16.498], [1.613, 1.049, 15.109], [1.985, 9.258, 12.378], [1.356, 7.456, 12.318], [2.066, 7.792, 18.684], [3.971, 8.391, 13.093], [3.804, 4.405, 14.152], [0.541, 5.629, 20.666], [3.726, 6.699, 19.126], [0.202, 2.473, 14.805], [3.654, 3.264, 17.704], [3.115, 10.462, 16.325], [5.423, 10.182, 14.682], [7.236, 4.996, 13.715], [2.126, 7.131, 9.964], [7.96, 2.387, 14.581], [5.007, 5.547, 18.382], [0.227, 0.372, 20.531], [0.456, 1.531, 19.021], [1.502, 9.478, 14.138], [2.407, 5.195, 15.214], [4.225, 8.757, 15.02]]}, "run_times": ["melt and quench of 2 cells with the learned potential PET-MAD, 64 runs (170 atoms): 2,002 to 7,638 s each on 4 vCPUs (AMD EPYC, Intel Xeon).", "r²SCAN relaxation, 128 runs (170 atoms): 120 to 1,322 s each on 16 vCPUs (AMD EPYC, Intel Xeon).", "HSE06 single point, 4 runs (170 atoms): 693 to 792 s each on 16 vCPUs (AMD EPYC)."]}